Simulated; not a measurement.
{"formula": "RbPbPaO5", "space_group": "C2/c", "property": "refractive index and optical absorption", "method": {"name": "r²SCAN by independent particles, moved to HSE06's gap, without excitons, local fields, phonons or spin–orbit coupling", "program": "dft", "known_error": "In our tests on 54 crystals with direct gaps over 1.2 eV, it missed the refractive index measured below the gap by 3% on average, while Abbe numbers were about a quarter too high, and absorption near the edge was often only half the measured."}, "notes": ["If p, d or f levels of Pb and Pa form a band edge, spin–orbit coupling mixes them, which can brighten a weak or forbidden transition, though not one that parity forbids, and can shrink the spread between polarisations. r²SCAN misplaces the f levels of Pa, so the transitions from or to them are unreliable.", "The onsets share the error of HSE06's gap. In our three tests on gaps that end in an empty f level, HSE06 without spin–orbit coupling lay 0 to 1.1 eV above the measured optical gap.", "The remaining notes are on the crystal's structure and ground state.", "Few compounds of Pa have been made, so a missing competing phase is likelier than usual.", "Where empty 5f levels set the gap, that in r²SCAN can be far narrower than a hybrid functional's, and we haven't tested it against measurement.", "With spin–orbit coupling a gap in r²SCAN is usually too narrow, so it needn't be nearer the real one than the gap without."], "caution": "Some of these results are doubtful; see the notes after them.", "structure": {"cell": {"a": 7.752, "b": 10.45, "c": 8.24, "beta": 113.91}, "sites": [["Rb", "4e", 0, 0.3275, 0.25], ["Pb", "4e", 0, 0.6865, 0.25], ["Pa", "4a", 0, 0, 0], ["O", "4e", 0, 0.0533, 0.25], ["O", "8f", 0.0899, 0.1958, 0.5983], ["O", "8f", 0.2082, 0.4351, 0.9127]], "relaxed_in": "r²SCAN", "starting_structure": "a calculated one from the Alexandria database"}, "values": {"refractive_index_at_long_wavelengths": 1.95, "electronic_permittivity": 3.82, "refractive_index_at_589_nm": 2.03, "refractive_index_at_589_nm_by_polarisation": {"at 26° from c": 2.0, "at 49° from a": 2.05, "along b": 2.05}, "birefringence_at_long_wavelengths": 0.045, "birefringence_at_589_nm": 0.054, "abbe_number": 15, "onset_of_direct_absorption_at_1_per_μm_eV": 3.05, "onset_above_band_gap_eV": 0.12, "onset_of_direct_absorption_at_10_per_μm_eV": 3.75, "direct_absorption_at_589_nm_per_μm": 0, "efficiency_of_an_ideal_solar_cell_0.5_μm_thick_by_direct_absorption_percent": 3.9}, "ground_state": {"method": "r²SCAN", "program": "dft", "energy_above_hull_meV_per_atom": 101, "magnetic_order": "none"}, "notes_on_the_results": {"notes": ["Every transition is moved up by 1.07 eV, which makes the least direct gap 2.93 eV, as in HSE06. That is also its band gap.", "The transition across r²SCAN's least direct gap, at Γ, is weak: its Kane energy 2|p|²/m is 0.27 eV, as a mean over polarisations. No transition at that point up to 3.0 eV higher has a mean Kane energy of 1 eV.", "Some polarisation reaches 1 per μm at 2.95 eV, and at 3.53 eV all of them do, a spread of 0.58 eV. The first polarisation lies at 12° from c and the last at 11° from a, 89° apart.", "Up to 10 eV, the mean ε₂, smoothed by 0.1 eV, has peaks of 3.0 at 4.1 eV and 3.3 at 5.9 eV.", "Sunlight (AM1.5G) offers 2.3 mA/cm² above the band gap of 2.93 eV, of which a film 500 nm thick on a mirror, with no reflection at its front, absorbs 1.6. With only the radiative loss of a perfect absorber with that gap, a film's efficiency would be 3.9%.", "Spin–orbit coupling, which is left out, narrows the least direct gap by 0.22 eV, and may move the onsets by as much. The Abbe number would be lower, with the edge so near to blue light."]}, "run_times": {"this_property": ["HSE06 single point with band energies (16 atoms, 45 k-points, bands at 5 k-points): 3.1 min on 16 vCPUs (Intel Xeon).", "r²SCAN single point with independent-particle optics (16 atoms, 63 k-points, 150 bands, k·p interpolation between the k-points): 2.6 min on 4 vCPUs (Intel Xeon).", "r²SCAN single point with independent-particle optics (16 atoms, 63 k-points, 1 k-point for the optics, 50 empty bands): 55 s on 4 vCPUs (Intel Xeon).", "Together these used 64 vCPU-minutes."]}}